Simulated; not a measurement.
{"title": "On β-ZrF₄(-111), one Zr atom takes 1 Br in exchange for the surface's halide", "sort": "ligand exchange", "process": "A model of a step in thermal atomic layer etching. Materials and reagents are varied systematically, so this pair needn't be a known or workable etch.", "surface": "β-ZrF₄(-111). The reacting atom is one of the top Zr atoms, chosen for its low coordination. It starts with 6 F as neighbours, of which 1 F is terminal.", "notation": "Each energy is that of its equation's right side less the left, so it's negative where energy is released. What isn't in square brackets is a gas.", "series": [{"series": "On fluorides and fluorinated surfaces, a metal atom takes 1 Br in exchange for the surface's halide", "what_changes": "the surface", "here": "β-ZrF₄(-111)"}, {"series": "On surfaces of ZrF₄, a metal atom takes 1 Br in exchange for the surface's halide", "what_changes": "the face or the site", "here": "β-ZrF₄(-111)"}, {"series": "On β-ZrF₄(-111), one Zr atom takes 1 of an anionic ligand in exchange for the surface's halide", "what_changes": "the ligand", "here": "Br"}, {"series": "On β-ZrF₄(-111), one Zr atom takes one Br after another", "what_changes": "their number", "here": 1}], "method": {"slab": "The slab was cut from the crystal, at r²SCAN+rVV10's lattice, as a stoichiometric and nonpolar one whose ending the learned potential PET-MAD chose. Both its sides were relaxed in r²SCAN+rVV10 before its lowest atoms were held. For this record DFT relaxed all but the 40 held atoms of the slab's 135 (Zr₂₇F₁₀₈), in a periodic cell of 12.59 by 15.35 Å at 112° (1.80 nm²) that is 30 Å high.", "dft": "Plane-wave PAW DFT in our DFT code, with a cutoff of 570 eV (around which the plane waves fade out), the Γ point alone, Gaussian smearing of 0.02 eV and a dipole correction. Each gas is one molecule in a box, at the same cutoff. Structures were converged on r²SCAN+rVV10's own forces, to 0.03 eV/Å unless a doubt says otherwise, by our optimiser, in which a learned potential only chooses the next point. Each energy is then a single point with a search for lower electronic states, magnetic ones included. The values in HSE06-D3(BJ), rev-vdW-DF2, RPBE and ωB97M-V are such single points on r²SCAN+rVV10's structures, and not those methods' own minima or saddles. RPBE has no dispersion term, so can put a state that dispersion binds, as it does a large adsorbed molecule, far too high.", "search": "Each changed surface was searched with the potential PET-MAD-S 1.6, learned from r²SCAN without spin, with D3(BJ) added, in 144 to 480 relaxations from random starts, short hot dynamics, ligands placed anew and hops of anions. Only forms in which every ligand is whole and bonded to the reacting atom, and no other metal atom has moved by over 1.6 Å, were counted. Those counts include a deeper search, from new starts and with more moves of anions, for the surface without its Zr atom and 4 F. The vacancy was also searched without the limit on moves, which gained 0.1 eV at most. Molecules' shapes and spins were searched with the learned potential OrbMol-v2. DFT relaxed the lowest one or few of each, and its own lowest is given. A lower form may exist.", "crystal": "The bulk crystal is ZrF₄ in the space group C2/c, relaxed in r²SCAN+rVV10, with a 3×3×4 mesh of k-points."}, "known_errors": ["This sort missed our check against the temperatures at which chlorosilanes and TiCl₄ begin to etch fluoride powders, which tests only an order. Over 17 cases, the energy of an atom's whole removal from one flat face in r²SCAN+rVV10 put 28 of 38 like pairs (74%) in the measured order, where the mark was 75% and chance gives 50%. Those cases rest on seven slabs, and no other ligand or sort of surface was tested.", "A search with twice the effort and another seed led DFT to a form of one of the changed surfaces over 0.1 eV lower in 11 of 46 repeated cases (by up to 1.33 eV). Those repeats were made without any deeper search. On halides, slabs with 1.5 to 2.1 times the atoms changed 12 cases' energies by 0.076 eV on average (2.1% of their mean size), and by at most 0.22. VASP, on the same structures and where it found the same total moments, changed 26 cases' energies by 0.035 eV on average (1.3% of their mean size), and by at most 0.18. A finer k-mesh changed 24 cases' energies by 0.007 eV on average (0.2% of their mean size), and by at most 0.08.", "With two or more ligands on the atom, one search alone can miss a far lower form. ", "Molecules and crystals passed our check of the changes between like cases, against measured or tabulated enthalpies, which include the vibrations that these energies lack. r²SCAN+rVV10's mean errors, with their shares of the enthalpies' mean size, were 0.17 eV (5%) for 19 sublimations of halides, 0.10 eV (9%) for 13 gaseous dimers and adducts, 0.31 eV (33%) for 9 gas reactions that each exchange two to four F for Cl (half of it from InF₃ alone) and 0.33 eV (35%) for 4 reactions that form gaseous acetylacetonates. In the first two groups its values mostly lie above the enthalpies. On r²SCAN+rVV10's structures the four shares were 4, 8, 50 and 52% in HSE06-D3(BJ); 11, 10, 39 and 46% in rev-vdW-DF2; 43, 42, 41 and 53% in RPBE; 4, 5, 35 and 24% in ωB97M-V.", "Energies are electronic ones, extrapolated to no smearing, with no zero-point, thermal or entropy terms and no spin–orbit coupling. They hold for this slab and coverage, and the slab's size wasn't varied for this case.", "These are differences between minima. No barrier was calculated, nor any decomposition of the ligands, and each gas is the one written molecule, though some would condense or form larger ones."], "values": [{"quantity": "energy to take up the last ligand from its acid", "definition": "[the starting surface] + HBr → [the surface with 1 Br on its Zr atom and 1 F fewer] + HF", "eV": {"r²SCAN+rVV10": 0.27, "HSE06-D3(BJ)": 0.17, "rev-vdW-DF2": 0.3, "RPBE": 0.37, "ωB97M-V": 0.31}, "agreement": "The 4 methods with dispersion agree on the sign, and span 0.14 eV, or 52% of r²SCAN+rVV10's value. RPBE, without dispersion, has the same sign as r²SCAN+rVV10."}, {"quantity": "energy for the atom to leave with its ligands", "definition": "[the surface with 1 Br on its Zr atom and 1 F fewer] → [the surface without its Zr atom and 4 F] + ZrF₃Br", "eV": {"r²SCAN+rVV10": 2.66, "HSE06-D3(BJ)": 2.37, "rev-vdW-DF2": 1.96, "RPBE": 0.38, "ωB97M-V": 2.65}, "agreement": "The 4 methods with dispersion agree on the sign, and span 0.70 eV, or 26% of r²SCAN+rVV10's value. RPBE, without dispersion, has the same sign as r²SCAN+rVV10."}, {"quantity": "energy for the atom to leave as its plain halide", "definition": "[the starting surface] → [the surface without its Zr atom and 4 F] + ZrF₄", "eV": {"r²SCAN+rVV10": 2.75, "HSE06-D3(BJ)": 2.41, "rev-vdW-DF2": 2.02, "RPBE": 0.52, "ωB97M-V": 2.74}, "agreement": "The 4 methods with dispersion agree on the sign, and span 0.73 eV, or 27% of r²SCAN+rVV10's value. RPBE, without dispersion, has the same sign as r²SCAN+rVV10."}, {"quantity": "energy of the whole removal from this site", "definition": "[the starting surface] + HBr → [the surface without its Zr atom and 4 F] + ZrF₃Br + HF", "eV": {"r²SCAN+rVV10": 2.92, "HSE06-D3(BJ)": 2.54, "rev-vdW-DF2": 2.25, "RPBE": 0.75, "ωB97M-V": 2.95}, "agreement": "The 4 methods with dispersion agree on the sign, and span 0.70 eV, or 24% of r²SCAN+rVV10's value. RPBE, without dispersion, has the same sign as r²SCAN+rVV10."}, {"quantity": "energy of the whole removal from the bulk crystal", "definition": "[one Zr atom's share of the bulk crystal] + HBr → ZrF₃Br + HF", "eV": {"r²SCAN+rVV10": 2.77, "HSE06-D3(BJ)": 2.41, "rev-vdW-DF2": 2.12, "RPBE": 0.61, "ωB97M-V": 2.83}, "agreement": "The 4 methods with dispersion agree on the sign, and span 0.71 eV, or 26% of r²SCAN+rVV10's value. RPBE, without dispersion, has the same sign as r²SCAN+rVV10."}, {"quantity": "energy to take up the last ligand from another reagent", "definition": "[the starting surface] + SiBr₄ → [the surface with 1 Br on its Zr atom and 1 F fewer] + SiFBr₃", "eV": {"r²SCAN+rVV10": -0.28, "HSE06-D3(BJ)": -0.24, "rev-vdW-DF2": -0.18, "RPBE": -0.08, "ωB97M-V": -0.23}, "agreement": "The 4 methods with dispersion agree on the sign, and span 0.10 eV, or 36% of r²SCAN+rVV10's value. RPBE, without dispersion, has the same sign as r²SCAN+rVV10."}, {"quantity": "energy of the whole removal from this site by that reagent", "definition": "[the starting surface] + SiBr₄ → [the surface without its Zr atom and 4 F] + ZrF₃Br + SiFBr₃", "eV": {"r²SCAN+rVV10": 2.37, "HSE06-D3(BJ)": 2.14, "rev-vdW-DF2": 1.77, "RPBE": 0.3, "ωB97M-V": 2.42}, "agreement": "The 4 methods with dispersion agree on the sign, and span 0.65 eV, or 27% of r²SCAN+rVV10's value. RPBE, without dispersion, has the same sign as r²SCAN+rVV10."}], "states": {"about": "All of these are r²SCAN+rVV10's, unless a key names another method. An atom's number is its place in the cell, and a bonded neighbour is any atom within about 1.3 times the sum of the covalent radii. A slab's gap and edges are those of the whole thin slab at its k-points, surface states and underside included, so they aren't the material's own. Where a molecule has no bound empty level, its LUMO is a state of its box. The dipole is the whole cell's, and is positive where its positive end is on top. Numbers differ from state to state. Positions are those of the reacting atom, its ligands and their bonded neighbours, or of the atoms around a vacancy, with the vacuum along +z.", "each": [{"state": "the starting surface", "formula": "Zr₂₇F₁₀₈", "bonded_neighbours_Å": {"Zr17": "F112 1.88, F49 1.99, F70 2.06, F61 2.09, F73 2.10, F77 2.11"}, "bonds_that_tie_it_to_the_surface_Å": {"Zr17": [1.99, 2.06, 2.09, 2.1, 2.11]}, "bader_charges_e": {"Zr17": 2.89}, "gap_eV": {"r²SCAN+rVV10": 5.53, "HSE06-D3(BJ)": 7.02}, "band_edges_from_the_vacuum_eV": {"r²SCAN+rVV10": {"highest_filled": -10.1, "lowest_empty": -4.57}, "HSE06-D3(BJ)": {"highest_filled": -11.23, "lowest_empty": -4.21}}, "dipole_e_Å": 0.5, "positions_Å": "Zr17 1.14 2.70 14.74; F49 -0.49 1.56 14.67; F61 -0.09 4.36 14.44; F70 2.49 1.14 14.52; F73 2.74 4.02 14.41; F77 0.91 2.79 12.64; F112 1.22 2.90 16.60"}, {"state": "the surface with 1 Br on its Zr atom and 1 F fewer", "formula": "Zr₂₇BrF₁₀₇", "other_starts_relaxed_by_dft_lie_higher_by_eV": [0.0, 0.28, 0.32], "bonded_neighbours_Å": {"Zr17": "F112 1.99, F70 2.06, F61 2.09, F73 2.09, F77 2.11, Br135 2.48"}, "bonds_that_tie_it_to_the_surface_Å": {"Zr17": [1.99, 2.06, 2.09, 2.09, 2.11]}, "ligands'_bonds_to_metal_atoms_Å": ["Br: Br135–Zr17 2.48"], "rise_from_its_starting_place_Å": 0.01, "bader_charges_e": {"Zr17": 2.76, "Br135": -0.54}, "gap_eV": {"r²SCAN+rVV10": 3.93, "HSE06-D3(BJ)": 4.86}, "band_edges_from_the_vacuum_eV": {"r²SCAN+rVV10": {"highest_filled": -8.46, "lowest_empty": -4.53}, "HSE06-D3(BJ)": {"highest_filled": -9.02, "lowest_empty": -4.16}}, "dipole_e_Å": 0.54, "positions_Å": "Zr17 1.14 2.70 14.75; F61 -0.09 4.35 14.43; F70 2.48 1.15 14.50; F73 2.73 4.01 14.40; F77 0.91 2.78 12.66; F112 -0.49 1.56 14.64; Br135 1.23 2.90 17.22"}, {"state": "HBr", "formula": "HBr", "bonded_neighbours_Å": {"H1": "Br2 1.42"}, "bader_charges_e": {"H1": 0.13, "Br2": -0.13}}, {"state": "HF", "formula": "HF", "bonded_neighbours_Å": {"H1": "F2 0.92"}, "bader_charges_e": {"H1": 0.72, "F2": -0.72}}, {"state": "the surface without its Zr atom and 4 F", "formula": "Zr₂₆F₁₀₄", "other_starts_relaxed_by_dft_lie_higher_by_eV": [0.15, 0.15, 0.18, 0.33], "bonded_neighbours_Å": {"F58": "Zr11 1.89", "F73": "Zr9 2.07, Zr12 2.27", "F67": "Zr14 1.88", "F107": "Zr10 1.88", "Zr11": "F58 1.89, F71 2.02, F105 2.02, F70 2.05, F44 2.08, F59 2.09", "Zr10": "F107 1.88, F55 2.07, F75 2.08, F56 2.09, F57 2.11, F52 2.13, F110 2.28", "Zr5": "F113 1.87, F95 1.99, F102 2.05, F40 2.07, F38 2.07, F94 2.14", "Zr12": "8 F at 2.07 to 2.27"}, "gap_eV": {"r²SCAN+rVV10": 5.57, "HSE06-D3(BJ)": 7.06}, "dipole_e_Å": 0.59, "positions_Å": "Zr5 -2.68 0.66 13.76; Zr10 4.08 5.87 13.94; Zr11 -1.80 5.21 13.11; Zr12 3.36 3.15 10.77; F58 -1.34 3.99 14.48; F67 3.82 1.12 14.95; F73 1.38 3.25 11.87; F107 3.25 5.22 15.50"}, {"state": "ZrF₃Br", "formula": "ZrBrF₃", "bonded_neighbours_Å": {"Zr1": "F2 1.89, F3 1.89, F4 1.89, Br5 2.50"}, "bader_charges_e": {"Zr1": 2.63, "F2": -0.68, "F3": -0.68, "F4": -0.68, "Br5": -0.6}, "homo_lumo_gap_eV": {"r²SCAN+rVV10": 5.69, "HSE06-D3(BJ)": 6.57}, "positions_Å": "Zr1 8.20 8.30 8.04; F2 8.32 9.48 6.56; F3 8.08 6.53 7.40; F4 9.78 8.47 9.07; Br5 6.20 8.85 9.43"}, {"state": "ZrF₄", "formula": "ZrF₄", "bonded_neighbours_Å": {"Zr1": "F5 1.90, F3 1.90, F2 1.90, F4 1.90"}, "bader_charges_e": {"Zr1": 2.75, "F5": -0.69}}, {"state": "SiBr₄", "formula": "SiBr₄", "bonded_neighbours_Å": {"Si1": "Br4 2.19, Br3 2.19, Br5 2.19, Br2 2.19"}, "bader_charges_e": {"Si1": 2.72, "Br5": -0.68}}, {"state": "SiFBr₃", "formula": "SiBr₃F", "bonded_neighbours_Å": {"Si1": "F2 1.58, Br3 2.18, Br4 2.18, Br5 2.18"}, "bader_charges_e": {"Si1": 2.94, "F2": -0.86, "Br5": -0.69}}]}, "run_times": ["r²SCAN+rVV10 relaxation in our DFT code, with the learned potential PET-MAD choosing the steps, 15 runs (130 to 135 atoms): 45 to 421 s each on 16 vCPUs (AMD EPYC, Intel Xeon).", "r²SCAN+rVV10 single point in our DFT code, with a search for lower electronic states, 15 runs (130 to 135 atoms): 89 to 415 s each on 16 vCPUs (AMD EPYC, Intel Xeon).", "search for low forms with the learned potential PET-MAD and D3(BJ), 5 runs (130 to 135 atoms): 1,763 to 2,965 s each on 16 vCPUs (AMD EPYC, Intel Xeon).", "search for low forms with the learned potential PET-MAD and D3(BJ) (135 atoms): 2,997 s on 32 vCPUs (AMD EPYC).", "rev-vdW-DF2 single point in our DFT code, with a search for lower electronic states, 4 runs (130 to 135 atoms): 48 to 144 s each on 16 vCPUs (AMD EPYC, Intel Xeon).", "RPBE single point in our DFT code, with a search for lower electronic states, 4 runs (130 to 135 atoms): 39 to 66 s each on 16 vCPUs (AMD EPYC).", "HSE06-D3(BJ) single point in our DFT code, with a search for lower electronic states, 3 runs (130 to 135 atoms): 20 to 23 s each on one H200.", "ωB97M-V single point in our DFT code, with a search for lower electronic states, 2 runs (135 atoms): 58 to 62 s each on one H100.", "HSE06-D3(BJ) single point in our DFT code, with a search for lower electronic states (135 atoms): 20 s on one H100.", "search for a molecule's low forms with the learned potential OrbMol-v2, 6 runs (2 to 5 atoms): 9 to 17 s each on 8 vCPUs (AMD EPYC, Intel Xeon).", "r²SCAN+rVV10 relaxation of a molecule in our DFT code, with the learned potential OrbMol-v2 choosing the steps, 6 runs (2 to 5 atoms): 12 to 18 s each on 16 vCPUs (AMD EPYC).", "r²SCAN+rVV10 single point of a molecule in our DFT code, with a search for lower electronic states, 6 runs (2 to 5 atoms): 32 to 153 s each on 8 vCPUs (AMD EPYC, Intel Xeon).", "rev-vdW-DF2 single point of a molecule in our DFT code, with a search for lower electronic states, 6 runs (2 to 5 atoms): 18 to 61 s each on 8 vCPUs (AMD EPYC, Intel Xeon).", "RPBE single point of a molecule in our DFT code, with a search for lower electronic states, 6 runs (2 to 5 atoms): 9 to 30 s each on 8 vCPUs (AMD EPYC, Intel Xeon).", "HSE06-D3(BJ) single point of a molecule in our DFT code, with a search for lower electronic states, 2 runs (2 atoms): 19 to 21 s each on 8 vCPUs (AMD EPYC).", "ωB97M-V single point of a molecule in our DFT code, with a search for lower electronic states, 2 runs (2 atoms): 59 to 66 s each on 8 vCPUs (AMD EPYC).", "ωB97M-V single point in our DFT code, with a search for lower electronic states, 2 runs (130 atoms): 57 to 63 s each on one H200.", "HSE06-D3(BJ) single point of a molecule in our DFT code, with a search for lower electronic states (5 atoms): 44 s on 16 vCPUs (Intel Xeon).", "ωB97M-V single point of a molecule in our DFT code, with a search for lower electronic states (5 atoms): 124 s on 16 vCPUs (Intel Xeon).", "HSE06-D3(BJ) single point of a molecule in our DFT code, with a search for lower electronic states, 3 runs (5 atoms): 11 to 12 s each on one H200.", "ωB97M-V single point of a molecule in our DFT code, with a search for lower electronic states, 2 runs (5 atoms): 14 to 17 s each on one H200.", "ωB97M-V single point of a molecule in our DFT code, with a search for lower electronic states (5 atoms): 17 s on one H100.", "r²SCAN+rVV10 single point of the bulk crystal in our DFT code, with a search for lower electronic states (30 atoms): 18 s on 16 vCPUs (AMD EPYC).", "rev-vdW-DF2 single point of the bulk crystal in our DFT code, with a search for lower electronic states (30 atoms): 11 s on 16 vCPUs (AMD EPYC).", "RPBE single point of the bulk crystal in our DFT code, with a search for lower electronic states (30 atoms): 10 s on 16 vCPUs (AMD EPYC).", "HSE06-D3(BJ) single point of the bulk crystal in our DFT code, with a search for lower electronic states (30 atoms): 23 s on one H200.", "ωB97M-V single point of the bulk crystal in our DFT code, with a search for lower electronic states (30 atoms): 36 s on one H200."]}